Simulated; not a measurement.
{"formula": "Hf5Si3", "space_group": "P6_3/mcm", "property": "thermal expansion", "method": {"name": "the quasi-harmonic approximation to first order (Grüneisen's relation), by finite displacements in r²SCAN", "program": "The DFT code for the forces and stresses, with our own scripts for the phonons and their sums", "known_error": "In our test of r²SCAN on 24 metals, mostly elements, the mean coefficient near 300 K was typically 10% from the measured one, and nine in ten were within 27%, while along an axis r²SCAN and PBEsol differed by up to 7 × 10⁻⁶/K in seven metals, and by 17 in a layered one."}, "notes": ["The phonons are frozen waves at one special wavevector, in a supercell of 32 atoms, with the crystal pulled and pushed by up to 0.8%.", "The modes and the stiffness are kept as at 0 K, so above 300 K a real crystal's coefficient usually rises further than these do.", "The full quasi-harmonic approximation, which lets the crystal soften as it swells and here, as a simplification, takes each frequency as a straight line in the strain, is no surer than the first order.", "In our test, a finer set of wavevectors typically moved the Grüneisen parameter of a group of modes by under 0.1, but by up to 0.4, and its mean frequency by up to 6%.", "The listed modes are at the volume of 0 K, and their Grüneisen parameters are for pressure from all sides. A single mode's is less sure than a group's, above all at a low frequency.", "In a metal the axes are much less sure than their mean.", "Left out are defects, melting and other changes of phase, and any anharmonicity beyond the modes' shift with strain.", "A mean coefficient is over the directions, and at one temperature unless a range is named. The bulk moduli are Reuss's bound. Those at 0 and 300 K are the static lattice's at those temperatures' volumes, so they have only the softening that comes from swelling. The modes are grouped by frequency, and their Grüneisen parameters are weighted by heat capacity. Those, the thermal pressures and any compliances are at the volume of 0 K with zero-point motion, and the mean coefficient is the thermal pressure over three times the modulus there.", "The values leave out spin–orbit coupling."], "structure": {"cell": {"a": 7.863, "c": 5.479}, "sites": [["Hf", "4d", "1/3", "2/3", 0], ["Hf", "6g", 0.2529, 0, 0.25], ["Si", "6g", 0.6096, 0, 0.25]], "relaxed_in": "r²SCAN", "starting_structure": "a calculated one from the Materials Project"}, "values": {"mean_linear_expansion_at_300_K_1e-6_per_K": 7.2, "expansion_by_axis_at_300_K_1e-6_per_K": {"a": 4.2, "b": 4.2, "c": 13.2}, "thermal_pressure_by_axis_at_300_K_MPa_per_K": {"a": 2.5, "b": 2.5, "c": 4.2}, "compliances_at_0_K_per_TPa": {"S11 + S12": 2.69, "S13": -0.57, "S33": 3.81}, "mean_linear_expansion_by_temperature_1e-6_per_K": {"100 K": 4.6, "200 K": 6.6, "300 K": 7.2, "400 K": 7.5, "500 K": 7.6, "700 K": 7.8, "1000 K": 7.9, "1300 K": 8.0}, "mean_linear_expansion_from_300_to_1000_K_1e-6_per_K": 7.7, "fully_quasi_harmonic_expansion_at_300_K_1e-6_per_K": 7.5, "electrons_part_of_expansion_1e-6_per_K": 0.1, "mean_gruneisen_parameter_at_300_K": 1.5, "mean_frequency_by_third_of_the_modes_cm-1": {"lowest": 97, "middle": 156, "highest": 326}, "gruneisen_parameter_by_third_of_the_modes": {"lowest": 1.7, "middle": 1.3, "highest": 1.5}, "part_of_mean_expansion_by_third_of_the_modes_1e-6_per_K": {"lowest": 2.9, "middle": 2.2, "highest": 2.1}, "thermal_pressure_at_300_K_MPa_per_K": 3.1, "zero_point_swelling_percent_of_volume": 0.32, "volume_at_300_K_Å3_per_atom": 18.48, "density_at_300_K_g_per_cm3": 10.97, "static_bulk_modulus_GPa": 146, "bulk_modulus_at_0_K_GPa": 145, "bulk_modulus_at_300_K_GPa": 143, "heat_capacity_at_constant_pressure_at_300_K_J_per_K_mol_atoms": 23.4, "specific_heat_at_300_K_J_per_g_K": 0.192, "electrons_part_of_heat_capacity_J_per_K_mol_atoms": 0.3, "calculated_wavevectors": [{"at": "A", "modes_as_cm-1_and_gruneisen_parameter": [[78, 1.2], [78, 1.2], [78, 1.2], [78, 1.2], [94, 2.3], [94, 2.3], [98, 2.3], [98, 2.3], [98, 2.3], [98, 2.3], [111, 1.2], [111, 1.2], [111, 1.2], [111, 1.2], [112, 1.8], [112, 1.8], [122, 1.1], [122, 1.1], [122, 1.1], [122, 1.1], [138, 1.2], [138, 1.2], [149, 1.6], [149, 1.6], [149, 1.6], [149, 1.6], [157, 1.3], [157, 1.3], [159, 1.3], [159, 1.3], [250, 1.46], [250, 1.46], [250, 1.68], [250, 1.68], [250, 1.68], [250, 1.68], [325, 1.31], [325, 1.31], [337, 1.35], [337, 1.35], [337, 1.35], [337, 1.35], [365, 1.51], [365, 1.51], [365, 1.51], [365, 1.51], [377, 1.47], [377, 1.47]]}]}, "measured": ["Measured: density 10.8 g/cm³ (D8_8, possibly stabilised by C, N, O or B impurities, X-ray density).", "Measured: density 10.83 g/cm³ (Mn5Si3 type).", "Measured: density 10.8 g/cm³ (D8_8 hexagonal, calculated from lattice constants)."], "ground_state": {"method": "r²SCAN", "program": "dft", "energy_above_hull_meV_per_atom": 38, "magnetic_order": "none"}, "notes_on_the_results": {"notes": ["The wavevectors were chosen by the learned potentials PET-OMAD and PET-MAD, which give 8.5 and 7.2 × 10⁻⁶/K for the mean coefficient at 300 K, on structures that the potentials relaxed and DFT didn't. To judge by them, this set may miss the mean coefficient by 0.2 × 10⁻⁶/K, and an axis by 1.0.", "No mode at these wavevectors has a negative Grüneisen parameter.", "In DFT the crystal has no imaginary mode at the wavevectors that were calculated for these numbers, near the volume that zero-point motion gives it. The electrons are smeared by 0.25 eV, which can hide an instability that comes from states near the Fermi level. The crystal is stable throughout the zone in the learned potentials PET-OMAD, PET-MAD and PET-OMat, on structures that the potentials relaxed and DFT didn't.", "A separate calculation of its harmonic spectrum, by frozen waves, found no imaginary mode at its own wavevectors."]}, "run_times": {"this_property": ["The learned potential PET-OMAD, relaxation, and quasi-harmonic phonons in supercells (16-atom unit cell): 1.8 min on 4 vCPUs (Intel Xeon).", "The learned potential PET-MAD, relaxation, and quasi-harmonic phonons in supercells (16-atom unit cell): 2.7 min on 4 vCPUs (Intel Xeon).", "The learned potential PET-OMat, relaxation, and quasi-harmonic phonons in supercells (16-atom unit cell): 1.8 min on 4 vCPUs (AMD EPYC).", "r²SCAN single point, 14 runs (16 atoms, 175 k-points): 27 to 35 s each on 4 vCPUs (AMD EPYC), summing to 7.2 min.", "r²SCAN single point, 12 runs (32 atoms, 60 k-points): 40 to 81 s each on 16 vCPUs (AMD EPYC), summing to 13 min.", "Together these used 4.5 vCPU-hours."]}}